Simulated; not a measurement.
{"guest": "I", "face": "ScSi(010)", "about": "I in place of Si, from the face inwards. That bears on whether it gathers at the face of a growing film of ScSi, or is buried in it. The face was cut from the crystal with a = 3.98, b = 9.87, c = 3.66 Å, with Sc outermost.", "method": "Plane-wave PAW DFT in VASP 6.6.1, with its usual datasets at 450 eV. rev-vdW-DF2 made the structures, from the proposals of the learned potential PET-MAD. RPBE, BEEF-vdW and r²SCAN+rVV10 are single points on those, with all lengths scaled to each one's own lattice. The face is an ideal one, in a small cell with no other defect, and energies are electronic unless they say otherwise. The slab is Sc24Si24, 12.5 Å thick with its lowest 16 atoms held, in a cell of 0.58 nm² by 26.1 Å. Its k-mesh is 3×3 for structures and 4×4 shifted for energies, which are extrapolated from a Gaussian smearing of 0.2 eV, and have a dipole correction. The slab's runs have no spin, and each state was tested for a magnet from one start in rev-vdW-DF2. Against rev-vdW-DF2's, lengths are +1.2% in RPBE, +0.1% in BEEF-vdW, +0.2% in r²SCAN+rVV10. The guest is counted from HI less ½ H2, in the gas, and the atom that it replaces from solid Si, which needn't be in equilibrium with this compound.", "search": "One Si atom was replaced in each of 3 of its planes. At each site, PET-MAD relaxed 32 starts up to 1.5 Å off the site, and DFT the lowest one or two that stayed within 2.4 Å of it and left the other atoms on theirs. Any structure in which whole planes of the film had slid was set aside, even if lower, since these values are for the unfaulted film. The guest may be lower between the atoms, on top of the face, or where a neighbour has filled the site, none of which is sought here, and nor is any barrier.", "known_errors": ["Our check against measurements, mostly quoted ones, had only lone atoms in pure metals, with no halogen and only two on a lattice site. It added the interstitials' zero-point energies. For the deepest H's energy against the enthalpy of solution in the bulk, in 14 cases (H), rev-vdW-DF2 was off by a mean 0.11 eV (24% of their mean size), and by 21% in the changes between them, which met our mark. The first figure is 42% in RPBE, 52% in BEEF-vdW and 23% in r²SCAN+rVV10. For the face's state against the deepest, beside the enthalpy of segregation, in 15 cases (C, S, Si and H), rev-vdW-DF2 was off by a mean 0.29 eV (23% of their mean size), and by 56% in the changes between them, which missed our mark. The first figure is 25% in RPBE, 25% in BEEF-vdW and 30% in r²SCAN+rVV10. Those on a lattice site were off by 0.70 eV (50%) and 0.75 eV (79%), against measurements that we had marked beforehand as weak.", "In random samples, the differences between a case's states and tops moved by a mean 0.01 eV (1% of their mean size) and at most 0.10 eV, in 174 cases, with two more k-points each way in rev-vdW-DF2. Lone atoms' formation energies then moved by a mean 0.01 eV (1% of their mean size) and at most 0.14 eV, in 171 cases. The Bader charges' grid wasn't tested.", "Our DFT code, a second code with its own datasets, differed on the energies between states and tops by a mean 0.02 eV (1% of their mean size) and at most 0.14 eV, in 122 cases, and in r²SCAN+rVV10 by a mean 0.02 eV (1% of their mean size) and at most 0.15 eV, in 122 cases. It didn't repeat the formation energies.", "On lattice sites, a larger slab moved those differences in rev-vdW-DF2 by a mean 0.11 eV (13% of their mean size) and at most 0.53 eV, in 18 cases, and the formation energies by a mean 0.09 eV (5% of their mean size) and at most 0.59 eV, in 20 cases.", "Between the atoms, a larger slab moved those differences in rev-vdW-DF2 by a mean 0.08 eV (4% of their mean size) and at most 0.37 eV, in 9 cases, and the formation energies by a mean 0.05 eV (4% of their mean size) and at most 0.20 eV, in 9 cases.", "With three times the starts, on the same potential, 1 of 119 states and 1 of 15 tops were new or over 0.05 eV lower."], "sites": [{"site_under_the_outermost_atoms_Å": 0.4, "the_guest_lies": "beside or over the vacancy, rather than in it", "formation_energy_eV": {"rev-vdW-DF2": -1.59, "RPBE": -1.13, "BEEF-vdW": -1.47, "r²SCAN+rVV10": -1.66, "range": "0.53 eV, 36% of their mean size", "signs": "agree"}, "energy_over_that_at_5.4_Å_eV": {"rev-vdW-DF2": -3.5, "RPBE": -3.84, "BEEF-vdW": -3.84, "r²SCAN+rVV10": -3.87, "range": "0.37 eV, 10% of their mean size", "signs": "agree"}, "in_rev-vdW-DF2": {"move_off_the_site_Å": 2.09, "height_over_the_clean_face's_outermost_atoms_Å": 1.7, "nearest_neighbours_Å": {"Sc": [3.15, 3.15, 3.15, 3.15]}, "bader_charge_e": -0.79, "largest_move_of_a_film_atom_Å": 0.09, "it_and_its_neighbours_Å": "I 0.00 0.00 1.70; Sc 1.93 1.81 0.00; Sc -1.93 1.81 0.00; Sc 1.93 -1.81 0.00; Sc -1.93 -1.81 0.00"}}, {"site_under_the_outermost_atoms_Å": 2.1, "the_guest_lies": "in the site", "formation_energy_eV": {"rev-vdW-DF2": 1.54, "RPBE": 2.29, "BEEF-vdW": 1.98, "r²SCAN+rVV10": 1.77, "range": "0.75 eV, 40% of their mean size", "signs": "agree"}, "energy_over_that_at_5.4_Å_eV": {"rev-vdW-DF2": -0.37, "RPBE": -0.42, "BEEF-vdW": -0.39, "r²SCAN+rVV10": -0.44, "range": "0.07 eV, 17% of their mean size", "signs": "agree"}, "in_rev-vdW-DF2": {"move_off_the_site_Å": 0.23, "height_over_the_clean_face's_outermost_atoms_Å": -2.3, "nearest_neighbours_Å": {"Sc": [2.72, 2.85, 2.85, 2.85, 2.85, 3.05, 3.05], "Si": [3.13, 3.13]}, "bader_charge_e": -0.99, "largest_move_of_a_film_atom_Å": 0.56, "it_and_its_neighbours_Å": "I 0.00 0.00 -2.30; Sc 0.00 0.00 -5.02; Sc -2.08 -1.93 -2.61; Sc 2.08 -1.93 -2.61; Sc -2.08 1.93 -2.61; Sc 2.08 1.93 -2.61; Sc 1.96 0.00 0.04; Sc -1.96 0.00 0.04; Si 0.00 -1.93 0.16; Si 0.00 1.93 0.16"}}, {"site_under_the_outermost_atoms_Å": 5.4, "the_guest_lies": "in the site", "formation_energy_eV": {"rev-vdW-DF2": 1.91, "RPBE": 2.71, "BEEF-vdW": 2.37, "r²SCAN+rVV10": 2.21, "range": "0.80 eV, 35% of their mean size", "signs": "agree"}, "in_rev-vdW-DF2": {"move_off_the_site_Å": 0.38, "height_over_the_clean_face's_outermost_atoms_Å": -5.01, "nearest_neighbours_Å": {"Sc": [2.72, 2.82, 2.82, 2.82, 2.82, 3.2, 3.2], "Si": [2.9, 2.9]}, "bader_charge_e": -0.98, "largest_move_of_a_film_atom_Å": 0.34, "it_and_its_neighbours_Å": "I 0.00 0.00 -5.01; Sc 0.00 0.00 -2.28; Sc 2.06 1.90 -4.72; Sc 2.06 -1.90 -4.72; Sc -2.06 1.90 -4.72; Sc -2.06 -1.90 -4.72; Si 0.00 -1.96 -7.14; Si 0.00 1.96 -7.14; Sc 1.97 0.00 -7.53; Sc -1.97 0.00 -7.53"}}], "doubts": ["Some of these results are doubtful; see the notes after them."], "notes_on_the_results": {"doubts": ["The state at 0.4 Å may be a magnet, as its test with spin gave no usable energy."]}, "run_times": ["rev-vdW-DF2 single points on a crystal at several volumes in VASP, 2 runs (2 to 4 atoms): 395 to 665 s each on 16 vCPUs (AMD EPYC).", "RPBE single points on a crystal at several volumes in VASP, 2 runs (2 to 4 atoms): 23 to 237 s each on 16 vCPUs (AMD EPYC).", "BEEF-vdW single points on a crystal at several volumes in VASP, 2 runs (2 to 4 atoms): 395 to 801 s each on 16 vCPUs (AMD EPYC, Intel Xeon).", "r²SCAN+rVV10 single points on a crystal at several volumes in VASP, 2 runs (2 to 4 atoms): 367 to 716 s each on 16 vCPUs (AMD EPYC, Intel Xeon).", "a search with the learned potential PET-MAD, 4 runs (48 atoms): 38 to 67 s each on 16 vCPUs (AMD EPYC, Intel Xeon).", "rev-vdW-DF2 relaxation of a slab in VASP, with the learned potential PET-MAD choosing the steps, 6 runs (48 atoms): 479 to 892 s each on 16 vCPUs (AMD EPYC, Intel Xeon).", "rev-vdW-DF2 single point on a slab in VASP, with Bader's charges by critic2, 4 runs (48 atoms): 389 to 495 s each on 16 vCPUs (AMD EPYC, Intel Xeon).", "RPBE, BEEF-vdW and r²SCAN+rVV10 single points on a slab in VASP, 4 runs (48 atoms): 854 to 2,679 s each on 16 vCPUs (AMD EPYC, Intel Xeon).", "rev-vdW-DF2 test for spin in VASP, 4 runs (48 atoms): 1,075 to 7,191 s each on 16 vCPUs (AMD EPYC, Intel Xeon).", "rev-vdW-DF2 relaxation of a molecule, and its single points in four functionals, in VASP, 2 runs (2 atoms): 132 to 291 s each on 16 vCPUs (AMD EPYC, Intel Xeon)."]}